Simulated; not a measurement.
{"material": "amorphous Sm₀.₉Sc₀.₁O₁.₅ on 4H-SiC", "family": "amorphous insulators on GaN and silicon carbide", "design": {"channel": "4H-SiC", "host": "Sm", "guest": "Sc", "share": 0.1, "nitrogen": 0}, "what": "band alignment of amorphous Sm₀.₉Sc₀.₁O₁.₅ on 4H-SiC(0001)", "method": "The line-up is the mean of 4 stacks in r²SCAN, and the insulator's edges are the median of 3 vibrating cells in dielectric-dependent PBE0. All were quenched with the learned potential PET-MAD. The channel's edges are HSE06's, with spin–orbit coupling. The code is our DFT code, but for the channel's lattice and spin–orbit shift and the permittivity, which are VASP's. The interfaces are abrupt, with no interlayer. A stack has a gap if r²SCAN gives it over 0.3 eV at its one k-point. The others are averaged in, and the barriers are unsound if they are the majority. VASP is version 6.6.1, in our patched build r9 for the channel, and its unpatched build for the permittivity. Stacks and cells of the glass are tested by their structures, with limits of our own, and those that fail are left out of the means. A stack fails if no chain of bonds leads through its insulator, if it holds a molecule of N₂, or if it partly crystallised. A cell of the glass fails for either of the last two reasons, and also counts as partly crystallised if neighbouring cations' bond-order vectors q₆ overlap by over 0.5 on average. One with a bond between two anions is also run in r²SCAN on 2×2×2 k-points, and fails unless it has a gap of at least 0.5 eV there. Any that fail several tests are counted under only one. The method's own check against measurements was made without these tests. The optical permittivity is from r²SCAN in VASP.", "check_against_measurements": {"summary": "Barriers for holes were compared with 18 photoemission values from three groups, mostly of simple oxides on GaN. A change of insulator within one group's values was 0.63 eV off, against 1.03 eV for predicting no change, but among the metal oxides alone it was hardly better than predicting no change. Barriers for electrons failed the same check (1.6 eV off, no better than no change), and oxynitrides, the interface's own dipole and the other properties are unchecked.", "properties": {"barrier for holes": {"bar": "missed, with an error in a change of 0.63 eV, where 0.5 was allowed and predicting no change gives 1.03", "least_change_taken_as_resolved": "0.65 eV"}}, "failed": {"barrier for electrons": "an error in a change of 1.63 eV, against a bar of 0.50 and 1.60 for predicting no change"}}, "known_limit": "Against 12 measured cases on GaN and SiC, ten of this method's conduction edges were within about 0.8 eV, as often high as low. MgO's was about 3 eV too low, and that of an oxide of Al and Ti 1.5 eV too high. So a change in the barrier for electrons between insulators was no better than predicting none. Where our DFT code holds a lanthanide's 4f shell in the core, it uses pslibrary's PAW files with an added f projector. That projector was set by agreement with VASP, so a repeat in VASP isn't wholly independent.", "caveats": ["The learned potential treated Sm as Y. DFT has Sm with its 4f shell in the core, so the edges leave out any 4f levels.", "By our own rule, a cell is partly crystallised if its cations' strongest Bragg peak is over half a perfect crystal's. Glassy ones have 0.15 to 0.4 of it, and some lie between.", "The hybrid's gaps of these glasses can miss those of real films by about 2 eV either way. Silica's is 9.9 eV against a measured 8.9 (Afanas'ev and Stesmans, 2000), and MgO's barriers on GaN are 2.3 eV for holes and 0.1 for electrons, against a measured 1.2 and 2.8 (Supardan and colleagues, 2019)."], "percent_of_stacks_with_a_gap": null, "channel_gap_ev": 3.137, "values": {"electron_barrier_ev": null, "hole_barrier_ev": null, "insulator_gap_ev": 5.132, "density_g_cm3": 6.745, "optical_permittivity": 3.99}, "standard_errors_of_sampling": {"electron_barrier_ev": null, "hole_barrier_ev": null, "insulator_gap_ev": 0.047, "density_g_cm3": 0.09, "optical_permittivity": 0.061}, "tests_of_the_structures": {"stacks": {"calculated": 10, "passed": 4, "partly_crystallised": 6}, "cells_of_the_glass": {"calculated": 6, "passed": 3, "partly_crystallised": 3}}, "definitions": "The barrier for holes is the channel's valence edge less the insulator's, and that for electrons is the insulator's conduction edge less the channel's. By our own rule, the glass's valence edge passes over one filled level for every 20 anions, which in oxides usually puts it 0.2 to 0.7 eV under the highest, and with nitrogen can put it further. Its conduction edge passes over up to as many empty levels that are spread over fewer than ten atoms.", "notes_on_the_results": {"why_null": "Values of percent_of_stacks_with_a_gap, electron_barrier_ev and hole_barrier_ev that aren't known to be sound are left out."}, "run_times": ["r²SCAN and HSE06 on the channel's crystal in our DFT code (8 atoms): 8 s on 16 vCPUs (Intel Xeon).", "melt, quench and vibrations of the glass with PET-MAD, 6 runs (95 atoms): 915 to 1,081 s each on 4 vCPUs (AMD EPYC, Intel Xeon).", "r²SCAN relaxation of the glass in our DFT code, 6 runs (95 atoms): 139 to 504 s each on 16 vCPUs (Intel Xeon).", "levels of the glass in our DFT code, once with HSE06 and twice with dielectric-dependent PBE0, 6 runs (95 atoms): 301 to 598 s each on 16 vCPUs (AMD EPYC, Intel Xeon).", "melt and quench of the insulator on the channel with PET-MAD, 10 runs (270 atoms): 989 to 1,342 s each on 16 vCPUs (AMD EPYC).", "r²SCAN relaxation of the stack in our DFT code, 10 runs (366 atoms): 216 to 418 s each on 16 vCPUs (AMD EPYC, Intel Xeon)."]}